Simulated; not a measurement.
{"formula": "Ga2GeSe", "space_group": "I-42d", "property": "point defect", "of": {"defect": "N on Ge's site"}, "method": {"name": "HSE06 supercell at one k-point, with the atoms held where r²SCAN left them after a search in PBEsol, and corrected for its size", "program": "VASP 6.6.1, with our DFT code for the band gap and the permittivities, and pydefect 0.10.1 for the correction", "known_error": "Twenty donors' levels were 0.13 eV from measured ones on average, but the eight deeper than 0.1 eV were 0.3 off and the worst 1.2."}, "notes": ["Charges from +1 to −1 were calculated, in a supercell of 48 atoms whose images lie 10.7 Å apart. There, at one mean-value k-point, away from Γ, VASP relaxed nine defect structures with PBEsol, and then, with r²SCAN, the best at each charge that the defect held. A relaxation stops, often at its first step in the second functional, once it is predicted to gain under 4 meV more in the first or 8 meV in the second, and that gain is counted. One that runs out of steps may have up to 50 meV left. The size correction (after Kumagai and Oba) uses a static permittivity of 15.5 to 16.4 by axis.", "Only the nearest neighbours are listed, so longer bonds may be left out."], "caution": "Some of these results are doubtful; see the notes after them.", "structure": {"cell": {"a": 5.728, "c": 11.579}, "sites": [["Ga", "8d", 0.2283, 0.25, 0.125], ["Ge", "4a", 0, 0, 0], ["Se", "4b", 0, 0, 0.5]], "relaxed_in": "r²SCAN", "starting_structure": "a calculated one from the Alexandria database"}, "values": {"host_band_gap_eV": 1.2, "stable_charges": [1, -1], "further_charges_may_be_stable": true, "transition_levels": [{"charges": "+1/-1", "above_valence_band_eV": 1.1, "below_conduction_band_eV": 0.1}]}, "ground_state": {"method": "r²SCAN", "program": "our DFT code", "energy_above_hull_meV_per_atom": 0, "magnetic_order": "none"}, "notes_on_the_results": {"notes": ["VASP then ran HSE06 on three of the defect's structures and on the perfect cell, with the atoms held. Those are the states that were stable in r²SCAN or might become so, and the hybrid hasn't tested any other charge. The valence-band top is the perfect cell's highest level, moved by r²SCAN's step from its k-point to the true top, and the gap of 1.2 eV is HSE06's by our DFT code.", "As the Fermi level rises through the gap, the defect's charge goes from +1 to −1. (+1/−1) lies 1.10 eV above the valence-band top and 0.10 eV below the conduction-band bottom. It takes more than one electron at once, but there the charge 0 lies 0.09 eV higher by a hydrogen-like estimate, so near that a negative U isn't shown.", "Counting from the valence-band top, the study from r²SCAN's energies, in the same gap, has (+1/−1) at 0.98 eV.", "At a charge of +1, it has 4 Ga at 2.07 Å, where Ge had 4 Ga at 2.42 Å. At a charge of −1, it has 4 Ga at 1.88 to 2.58 Å, where Ge had 4 Ga at 2.42 Å, and lies 0.5 Å off the site, and one Ga atom has moved 1.2 Å towards the defect's site.", "At a charge of −1 the extra electrons spread widely from each of the search's usual starting structures that settled in PBEsol, whose conduction band lies too low. So three distorted starting structures were relaxed again at a k-point where that band lies 0.54 eV higher. The lowest structure that kept those electrons localised was relaxed in r²SCAN at the usual k-point, and kept them there too.", "The level (+1/−1) lies so near the conduction-band bottom that the charge −1 may not be stable.", "The remaining notes are on the crystal's structure and ground state.", "At its size, the gap in r²SCAN is typically 20 to 40% too narrow, by our tests, and can be under half the real one."]}, "run_times": {"this_property": ["Our DFT code, r²SCAN single point (8 atoms, 75 k-points): 15 s on 4 vCPUs (Intel Xeon).", "Our DFT code, HSE06 single point with band energies (8 atoms, 75 k-points, bands at 1 k-point): 26 s on 16 vCPUs (AMD EPYC).", "Our DFT code, r²SCAN single point with band energies (8 atoms, 5×5×5 k-mesh, bands at 4 k-points): 10 s on 4 vCPUs (AMD EPYC).", "Our DFT code, r²SCAN DFPT Γ-point phonons, permittivity and Born charges with their ground state (8 atoms, 147 k-points, further k-points of its own for the field's response): 79 s on 16 vCPUs (AMD EPYC).", "pydefect, finite-size charge corrections, 11 runs: 2 to 3 s each on 4 vCPUs, summing to 30 s.", "Its runs, timed or not, include those on the perfect crystal, and the semilocal search for the defect's structures."]}}